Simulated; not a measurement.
{"formula": "PdSe2", "space_group": "Pbca", "property": "lattice thermal conductivity", "of": {"temperature_K": 600}, "method": {"name": "the phonons' Boltzmann equation with three-phonon, four-phonon and isotope scattering but none by electrons, and wave-like tunnelling between branches, on forces from r²SCAN+rVV10", "program": "The DFT code, phono3py 4.13 and FourPhonon 1.3, with our own scripts for the force constants", "known_error": "In our test of r²SCAN+rVV10 near 300 K on 14 crystals of layers or chains, and none of molecules, it was typically a factor of 1.4 from the measured value, and mostly too high. None of those was a metal or a magnet, or held hydrogen."}, "notes": ["The conductivity is a mean over directions, for the perfect lattice as it is at 0 K, whether or not that survives to this temperature.", "The force constants were fitted to the forces in 118 randomly displaced supercells, without the long-range forces of Born charges, which need a gap.", "Across weak bonds the value is the least sure: in three layered crystals, other random supercells moved it by 11 to 24%, and the ratio of the best direction to the worst by up to 37%.", "The strongest bonds set the cubic forces' share, which says little of a loosely held atom.", "The carriers' medians are weighted by the heat that each mode carries, and that of the free path needn't be the product of the other two. These medians follow whichever modes still carry the heat, so more scattering can raise them.", "The carriers' speed along a direction is only its part that way, and the figures that name no direction are of the mean.", "Branches are counted from the lowest at each wavevector.", "The phonons' mesh has 693 wavevectors, and a listed mode's share of the heat is that of all its equivalent wavevectors together. The modes nearest Γ also stand for the longer waves that the mesh misses, so their shares, and those of the lowest frequencies, depend on the mesh. The four-phonon rates are sampled at random, so the lifetime and share of a mode that is scattered mostly that way can be far off.", "Tunnelling between branches is in the conductivity, and is left out of the shares of the heat and of the medians. Tunnelling isn't calculated again for any figure in grains, with one isotope or without four-phonon scattering.", "The grains' walls are taken to scatter every phonon.", "The heat capacity and the diffusivity too are the vibrations' alone.", "The supercells' electrons are smeared by 0.2 eV, which weakens any anomaly that comes from the Fermi surface.", "Wavevectors q are in the reciprocal axes of the conventional cell.", "The remaining notes are on the crystal's structure and ground state.", "A real form can lie above another if it is made at high pressure or temperature. DFT can also misrank two forms, as r²SCAN puts rutile above anatase, and hcp Co above bcc."], "caution": "Some of these results are doubtful; see the notes after them.", "structure": {"cell": {"a": 5.772, "b": 5.898, "c": 7.707}, "sites": [["Pd", "4a", 0, 0, 0], ["Se", "8c", 0.1116, 0.1186, 0.4063]], "relaxed_in": "r²SCAN+rVV10", "starting_structure": "a measured one from the Crystallography Open Database"}, "values": {"conductivity_W_per_m_K": 4.0, "conductivity_by_axis_W_per_m_K": {"a": 5.1, "b": 6.4, "c": 0.54}, "isotopically_pure_conductivity_W_per_m_K": 4.1, "conductivity_in_100_nm_grains_W_per_m_K": 3.1, "lattice_thermal_diffusivity_mm2_per_s": 2.2, "isochoric_heat_capacity_MJ_per_m3_K": 1.87, "heat_carriers": {"median_free_path_nm": 18, "median_speed_km_per_s": 2.1, "median_lifetime_ps": 8.1, "percent_of_heat_capacity_that_carries_half_the_heat": 2.7}, "heat_carriers_along_the_best_direction": {"median_speed_km_per_s": 2.0, "median_lifetime_ps": 7.2, "percent_of_heat_capacity_that_carries_half_the_heat": 1.7}, "heat_carriers_along_the_worst_direction": {"median_speed_km_per_s": 0.96, "median_lifetime_ps": 24, "percent_of_heat_capacity_that_carries_half_the_heat": 0.17}, "frequency_below_which_heat_is_carried_cm-1": {"50%": 48, "90%": 160}, "percent_of_heat_by_frequency_cm-1": {"0 to 20": 13, "20 to 40": 29, "40 to 60": 17, "60 to 80": 15, "80 to 100": 5, "100 to 120": 7, "120 to 140": 3, "140 to 160": 2, "160 to 180": 4, "180 to 200": 3, "over 200": 3}, "percent_of_heat_by_branch": {"1": 9, "2": 19, "3": 14, "4": 9, "5": 12, "6": 8, "7 to 36": 29}, "modes_that_carry_the_most_heat": [{"branch": 3, "at": "q = (0, 1/9, 1/7)", "equivalent_wavevectors": 4, "frequency_cm-1": 34, "speed_km_per_s": 4.9, "lifetime_ps": 26, "percent_of_heat": 2.5}, {"branch": 2, "at": "q = (1/11, 0, 1/7)", "equivalent_wavevectors": 4, "frequency_cm-1": 16, "speed_km_per_s": 2.6, "lifetime_ps": 89, "percent_of_heat": 2.2}, {"branch": 2, "at": "q = (1/11, 0, 0)", "equivalent_wavevectors": 2, "frequency_cm-1": 14, "speed_km_per_s": 2.8, "lifetime_ps": 160, "percent_of_heat": 2.2}, {"branch": 2, "at": "q = (0, 1/9, 0)", "equivalent_wavevectors": 2, "frequency_cm-1": 18, "speed_km_per_s": 2.8, "lifetime_ps": 85, "percent_of_heat": 1.6}, {"branch": 3, "at": "q = (0, 1/9, 0)", "equivalent_wavevectors": 2, "frequency_cm-1": 33, "speed_km_per_s": 5.1, "lifetime_ps": 25, "percent_of_heat": 1.6}, {"branch": 2, "at": "q = (1/11, 1/9, 1/7)", "equivalent_wavevectors": 8, "frequency_cm-1": 27, "speed_km_per_s": 3.0, "lifetime_ps": 25, "percent_of_heat": 1.5}, {"branch": 5, "at": "q = (1/11, 1/9, 2/7)", "equivalent_wavevectors": 8, "frequency_cm-1": 42, "speed_km_per_s": 3.8, "lifetime_ps": 18, "percent_of_heat": 1.5}, {"branch": 4, "at": "q = (1/11, 1/9, 1/7)", "equivalent_wavevectors": 8, "frequency_cm-1": 40, "speed_km_per_s": 4.4, "lifetime_ps": 11, "percent_of_heat": 1.4}], "heat_capacity_weighted_anharmonic_linewidth_percent_of_frequency": 2.1, "cubic_forces_at_classical_thermal_displacements_percent_of_harmonic": 24, "four_phonon_percent_of_heat_carrying_phonons_scattering": 22, "tunnelling_percent_of_conductivity": 3}, "ground_state": {"method": "r²SCAN+rVV10", "program": "dft", "energy_above_hull_meV_per_atom": 9, "magnetic_order": "none"}, "notes_on_the_results": {"notes": ["In r²SCAN+rVV10 the crystal has no gap, or one of under 0.1 eV. Heat that electrons carry, which is most of a good metal's, is left out, and so is their scattering of phonons. In our test, InAs, InSb and black phosphorus, whose calculated gaps are under 0.1 eV, came within 13% of their measured conductivities. Cu, TiC and θ-TaN came within 15% of the lattice's part in published calculations that have that scattering, but W was 4 times as high. Al was about 2 to 3.5 times as high as published even without it.", "The conductivity would be 39% higher without four-phonon scattering, and 3% lower in the relaxation-time approximation.", "Our own correction for the longest sound waves, which phono3py's mesh samples poorly, gives 8% of the conductivity.", "A separate calculation of its harmonic spectrum, by frozen waves, found no imaginary mode at its own wavevectors.", "The remaining notes are on the crystal's structure and ground state.", "The crystal lies 9 meV per atom above another structure of this formula, one built by analogy with a form of PtSe₂, in space group P-3m1.", "The ground state's bands, in r²SCAN+rVV10, touch or overlap only slightly, and that functional can close a real gap."]}, "run_times": {"this_property": ["Drawing of randomly displaced supercells: 1 s on 4 vCPUs (AMD EPYC).", "r²SCAN+rVV10 single point, 122 runs: from 31 s (36 atoms, 3×3×3 k-mesh) to 6.4 min (60 atoms, 36 k-points) on 16 vCPUs, summing to 3.7 h.", "phono3py and FourPhonon, phonon Boltzmann transport with three-phonon scattering and randomly sampled four-phonon processes, after a fit of force constants to given forces (12 atoms, 693 three-phonon q-points): 4.2 min on 16 vCPUs (AMD EPYC).", "Together these used 60 vCPU-hours."]}}